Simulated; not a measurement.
{"formula": "FeCuZn4", "space_group": "C2/m", "property": "magnetic ground state among collinear orders", "method": {"name": "r²SCAN", "program": "dft", "known_error": "On metals of V to Ni other than oxides and halides in our tests, it told rightly whether a magnet has a net moment or is an antiferromagnet in 82 of 96, made strong magnets' net moments 14% too large on average, and gave moments to 13 of 22 that have no magnetic order. Its competing phases and elements may have used any of our builds. Put on one zero, their energies agreed within 0.13 meV per atom in nine of ten, but about one magnetic run in fifty ended in another state."}, "notes": ["The moments are spins alone, and a site's is that within a sphere whose radius is about 0.4 of its atom's shortest bond.", "r²SCAN puts the magnetic metals Cr, Fe and Co too low in energy beside many of their compounds, so one that has been made can seem unstable, most of all where that element is among its competing phases.", "Plain r²SCAN's moments in the antiferromagnetic metals that we tested were about right where the measured ones are large, but 1 to 2 μB too high where those are about 2 μB or less. Plain r²SCAN also gives moments, small or large, to many metals that have no magnetic order."], "caution": "Some of these results are doubtful; see the notes after them.", "structure": {"cell": {"a": 8.848, "b": 2.641, "c": 7.326, "beta": 114.26}, "sites": [["Fe", "2a", 0, 0, 0], ["Cu", "2c", 0, 0, 0.5], ["Zn", "4i", 0.3337, 0, 0.169], ["Zn", "4i", 0.3383, 0, 0.6667]], "relaxed_in": "r²SCAN", "starting_structure": "a calculated one from the Alexandria database"}, "values": {"magnetic_order": "antiferromagnetic", "kind_of_order_is_decided_in_this_method": true, "net_moment_μB_per_formula_unit": 0.0, "site_moments_μB": {"Fe": [2.74, -2.74]}, "list_of_orders": [{"order": "the ground state's order (spins opposed in none of the Fe–Fe pairs at 2.63 Å, all at 4.61 Å and none at 6.95 Å)", "energy_meV_per_magnetic_atom": -22}, {"order": "spins opposed in none of the Fe–Fe pairs at 2.63 Å, all at 4.61 Å and half at 6.95 Å", "energy_meV_per_magnetic_atom": -21}, {"order": "spins opposed in none of the Fe–Fe pairs at 2.63 Å, all at 4.61 Å and all at 6.95 Å", "energy_meV_per_magnetic_atom": -12.7}, {"order": "parallel spins", "energy_meV_per_magnetic_atom": 0}, {"order": "spins opposed in all of the Fe–Fe pairs at 2.63 Å, half at 4.61 Å and half at 6.95 Å", "energy_meV_per_magnetic_atom": 195}]}, "ground_state": {"method": "r²SCAN", "program": "dft", "energy_above_hull_meV_per_atom": 63}, "notes_on_the_results": {"notes": ["By their coarse meshes of k-points, the list's energies can be several meV off.", "The crystal's relaxation began in space group P-1 with 6 atoms in the primitive cell, and ended within 0.03 Å of the higher symmetry of space group C2/m.", "Spins are parallel out to 2.64 Å, and opposed in all of the Fe–Fe pairs at 4.62 Å and in none at 5.28 Å.", "This is the lowest state found from 14 collinear starts. The list's distances and energies, per Fe, are from rougher runs with fewer k-points, on the structure relaxed from parallel spins. With the two compared states relaxed and with the full k-points, this state lies 34 meV per Fe below parallel spins. The list leaves out further states, from +5.5 up."]}}